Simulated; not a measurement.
{"material": "amorphous SiO₂/largely crystalline HfO₂ with an oxide layer of 50% Gd and 50% La, at 10.9×10¹⁴ cations/cm²", "family": "thinner and thicker dipole layers between amorphous silica and largely crystalline hafnia", "design": {"dopant": "Gd", "codopant": "La", "share": 50, "cations": 12}, "added_cations_1e14_per_cm2": {"Gd": 5.44, "La": 5.44}, "method": "Learned potentials made this structure. NEP89 quenched the two films, and PET-MAD relaxed them, and then, with every mass set to 25 u, melted the middle of the stack at 5000 K, held it at 3200 K for 4.5 ps, cooled it to 1400 K in 9 ps and then to 100 K, and relaxed it. r²SCAN in VASP at 420 eV (PAW, Γ point, dipole correction) then relaxed it for up to 12 steps, towards 0.12 eV/Å. Atoms tagged 0 stayed where the potentials put them, and those tagged 2 moved as one body. A threshold shift is the vacuum step of a blank, which is the same stack with a layer of HfO₂, less this stack's. The learned potential is poor for open 4f shells, so it melted Y in place of Gd, and only the DFT relaxation tells the two apart. There Gd is trivalent, with its 4f electrons held in the core, so their levels are left out of the gap. Our DFT code has no PAW file of Eu, Gd or Yb with 4f in the core, so VASP calculated these cells. The undoped ones are our DFT code's. The blank's layer has as many cations as this one. What HSE06 adds to the blank is taken from a blank with eight. No cell was tested for whether bonds still join the silica to the hafnia.", "check_against_measurements": "At this dose the method failed its check. With La, Al and Y, mean shifts from the blank were 0.37 V off, where predicting no shift gives 0.29, though the three came out in the measured order. From the stack with no layer, which wasn't the check's zero, they were 0.20 V off. The measured values were interpolated or scaled from other doses, and the other elements and quantities are unchecked at this one. Measured with Gd alone, in other stacks: about −0.35 V from a cap of unknown dose, though +0.11 V without the gate's silicon overlayer (Caraveo-Frescas et al., Applied Physics Letters, 2012). Measured with La alone, in other stacks: −55 mV for each 10¹⁴/cm² (Suarez-Segovia et al., IEEE Electron Device Letters), and −0.35 V from a cap of unknown dose (Sato et al., VLSI Symposium 2008).", "limits": "There is no silicon channel, gate metal or fixed charge, and the layer was put at the interface by hand. The potentials have no explicit long-range electrostatics. PET-MAD's energies favour large dipoles more than r²SCAN's do, so it probably exaggerates differences between layers. The slab's free faces can set its gap. The melt's height is fixed by an assumed volume for each oxide, which the added thickness mostly repeats.", "note": "This is one small glass. Its step scatters from glass to glass by 0.6 to 1.2 V, depending on the layer, so only the mean of many is a prediction. A state's shares are of its weight inside VASP's PAW spheres, and another division would give other shares.", "zero_of_the_shifts": "The blank only adds HfO₂ to HfO₂, which should shift nothing, yet its vacuum step lies 0.41 ± 0.05 V from that of the stack with no layer, for an unknown cause. So the zero of these shifts is unsure by about that much, and those from the blank were mostly more negative than the measured ones.", "threshold_shift_of_all_cells_V": {"mean": -0.717, "standard_error": 0.077, "cells": 127, "mean_from_the_stack_with_no_layer": -0.307}, "r2SCAN": {"vacuum_step_hafnia_less_silica_eV": -0.691, "slab_gap_eV": 4.318, "highest_filled_state_shares": {"Si": 0.0, "O": 0.9, "Hf": 0.04, "Gd": 0.06, "La": 0.01}, "lowest_empty_state_shares": {"Si": 0.04, "O": 0.16, "Hf": 0.03, "Gd": 0.22, "La": 0.55}, "threshold_shift_V": -0.933, "largest_force_left_eV_per_angstrom": 0.15, "dopants": {"Gd": {"effective_coordination_number": 5.83, "oxygen_bond_angstrom": 2.318, "share_of_its_oxygens_on_Si": 0.34, "share_of_its_oxygens_on_Hf": 0.55}, "La": {"effective_coordination_number": 5.09, "oxygen_bond_angstrom": 2.398, "share_of_its_oxygens_on_Si": 0.31, "share_of_its_oxygens_on_Hf": 0.62}}, "Si_O_Si_bridges": 42, "oxygens_on_one_Si": 12, "O_O_bonds": 0}, "structure_from_the_learned_potentials": {"cell_angstrom": [10.5, 10.5, 31.0], "elements": "Si Si O O O O Si Si O Si Si Si O O Si O O O O O Si Si Si O Si Si O O Si Si O Si O O O O O Si Si O O O O O O O O O O O Si O Si O O O Si O O O Si O O O O O O O O Si Si O O O O O Hf Hf Hf O O O Hf O O O O O Hf O Hf O Hf O O O O Hf O O Hf O Hf Hf Hf O O Hf Hf O Hf O O O O O Hf O O O O O Hf Hf Hf O Hf O Hf O O O O O O Hf O O O O O Hf O Hf Gd O O La O O O Gd O O La Gd La La O La O Gd O O Gd O La O O O Gd O O O", "tags": "111011101000100000101010100111110001000011100110010010100101111001100101112111111212122221212121122212221112112222121112212121122211112222221121111111111111111111111111111111", "positions_angstrom": [[3.082, 8.971, 16.831], [8.198, 0.992, 9.281], [2.118, 5.854, 9.725], [2.651, 1.291, 7.279], [3.078, 8.105, 13.38], [9.592, 7.438, 13.214], [3.961, 7.859, 12.041], [8.625, 1.405, 6.169], [7.143, 6.897, 12.601], [2.862, 2.906, 7.209], [1.826, 6.92, 8.562], [10.411, 3.842, 6.12], [5.338, 8.741, 12.172], [6.499, 3.457, 7.443], [7.624, 4.631, 7.487], [4.256, 3.054, 6.288], [7.015, 5.874, 6.663], [8.949, 10.359, 5.747], [7.692, 9.566, 12.585], [7.37, 8.236, 5.621], [0.23, 0.502, 11.221], [3.783, 0.12, 7.316], [2.484, 4.286, 9.967], [3.461, 9.398, 6.285], [6.94, 8.366, 11.876], [7.291, 8.768, 8.827], [8.755, 1.414, 7.812], [8.726, 5.367, 14.324], [10.354, 4.968, 14.296], [7.605, 3.921, 10.298], [2.48, 4.569, 16.426], [4.888, 4.85, 11.784], [2.096, 7.242, 5.416], [6.136, 8.044, 7.937], [7.091, 1.838, 5.683], [4.408, 6.404, 11.543], [9.135, 4.276, 7.032], [0.604, 6.722, 5.903], [6.324, 7.329, 6.474], [3.176, 3.6, 8.668], [0.426, 4.455, 12.829], [0.02, 1.993, 11.967], [7.535, 2.327, 9.941], [7.843, 4.937, 9.05], [9.776, 2.42, 5.538], [7.291, 8.107, 10.3], [1.487, 8.425, 9.105], [1.421, 3.504, 6.702], [3.222, 7.095, 7.739], [8.946, 4.058, 11.222], [3.409, 7.758, 6.261], [8.639, 8.682, 7.868], [8.221, 6.907, 13.829], [4.869, 7.239, 5.752], [3.152, 8.8, 10.994], [10.0, 7.893, 5.638], [8.78, 8.806, 6.22], [1.585, 0.306, 10.275], [7.026, 10.352, 9.075], [6.216, 4.387, 10.982], [10.445, 3.573, 11.546], [5.004, 4.486, 13.322], [1.03, 3.666, 10.349], [5.224, 0.85, 7.092], [3.758, 9.966, 8.777], [10.411, 3.653, 15.241], [3.533, 4.065, 11.193], [0.204, 5.249, 5.283], [0.657, 6.54, 7.521], [2.485, 9.542, 9.736], [5.748, 2.313, 6.571], [9.432, 0.428, 10.219], [6.705, 5.61, 17.384], [6.548, 2.338, 22.126], [8.001, 2.366, 25.712], [5.803, 8.352, 19.285], [7.771, 2.218, 19.198], [5.552, 4.068, 21.518], [5.671, 7.597, 21.195], [3.535, 7.728, 20.937], [4.104, 7.743, 16.691], [2.751, 5.87, 25.706], [7.615, 9.373, 19.595], [10.443, 2.369, 25.655], [2.727, 6.054, 18.47], [8.003, 5.864, 25.707], [2.744, 9.37, 25.709], [10.397, 7.621, 23.698], [9.148, 7.618, 25.284], [7.737, 7.521, 20.623], [6.561, 9.366, 24.184], [1.057, 0.593, 19.935], [9.148, 0.615, 25.287], [0.967, 7.638, 20.004], [7.674, 4.112, 23.895], [6.5, 0.676, 19.943], [9.03, 9.669, 21.101], [3.895, 0.617, 25.285], [5.147, 0.616, 23.7], [7.676, 0.613, 23.899], [2.368, 6.036, 20.411], [5.148, 7.615, 23.698], [3.895, 7.619, 25.282], [3.897, 4.118, 25.286], [10.275, 0.643, 21.529], [4.709, 2.98, 15.955], [1.149, 2.272, 22.065], [1.311, 5.871, 24.179], [1.662, 6.342, 16.808], [6.52, 3.788, 19.787], [6.561, 5.865, 24.184], [7.675, 7.617, 23.897], [5.147, 4.116, 23.702], [10.398, 0.617, 23.699], [1.087, 9.478, 22.027], [10.444, 5.87, 25.652], [2.261, 9.222, 20.336], [8.418, 8.198, 18.115], [4.121, 2.557, 21.481], [2.425, 7.621, 23.89], [2.426, 0.62, 23.893], [3.574, 0.229, 20.748], [6.56, 2.363, 24.185], [5.254, 1.033, 16.411], [1.308, 9.37, 24.179], [8.868, 3.543, 18.044], [5.343, 0.775, 21.57], [10.439, 9.37, 25.654], [1.312, 2.369, 24.181], [2.75, 2.37, 25.71], [6.58, 2.177, 17.515], [6.301, 5.863, 22.076], [9.337, 5.407, 20.691], [1.402, 3.992, 20.126], [5.186, 9.366, 25.652], [9.148, 4.114, 25.282], [5.192, 2.366, 25.658], [5.194, 5.87, 25.658], [7.996, 9.366, 25.717], [2.426, 4.119, 23.895], [4.164, 5.114, 20.485], [10.43, 4.029, 21.531], [10.398, 4.115, 23.696], [2.539, 2.087, 20.399], [6.313, 7.806, 17.009], [3.117, 2.562, 18.592], [0.502, 10.121, 12.545], [3.778, 0.035, 13.507], [6.525, 9.98, 16.632], [0.628, 1.31, 16.642], [7.556, 7.727, 15.06], [0.116, 1.372, 14.5], [2.359, 1.662, 13.911], [0.895, 6.116, 14.776], [0.772, 3.271, 17.668], [7.72, 10.102, 14.667], [10.407, 9.848, 17.515], [3.16, 3.747, 14.392], [8.758, 0.463, 18.692], [7.721, 3.507, 15.865], [2.52, 9.374, 18.299], [9.82, 7.538, 21.523], [5.646, 0.787, 14.49], [9.279, 2.38, 20.859], [8.51, 5.879, 18.709], [3.587, 10.31, 16.036], [4.612, 4.335, 18.028], [10.474, 5.816, 17.555], [6.15, 9.381, 21.983], [9.956, 9.797, 15.156], [0.752, 8.38, 13.958], [8.451, 1.694, 14.788], [1.668, 8.371, 16.147], [1.102, 5.791, 22.061]]}, "structure_after_r2SCAN": {"cell_angstrom": [10.5, 10.5, 31.0], "elements": "Si Si O O O O Si Si O Si Si Si O O Si O O O O O Si Si Si O Si Si O O Si Si O Si O O O O O Si Si O O O O O O O O O O O Si O Si O O O Si O O O Si O O O O O O O O Si Si O O O O O Hf Hf Hf O O O Hf O O O O O Hf O Hf O Hf O O O O Hf O O Hf O Hf Hf Hf O O Hf Hf O Hf O O O O O Hf O O O O O Hf Hf Hf O Hf O Hf O O O O O O Hf O O O O O Hf O Hf Gd O O La O O O Gd O O La Gd La La O La O Gd O O Gd O La O O O Gd O O O", "tags": "111011101000100000101010100111110001000011100110010010100101111001100101112111111212122221212121122212221112112222121112212121122211112222221121111111111111111111111111111111", "positions_angstrom": [[3.455, 8.6, 16.718], [8.216, 0.972, 9.282], [2.091, 5.831, 9.708], [2.651, 1.291, 7.279], [3.252, 7.88, 13.289], [9.816, 7.163, 13.084], [4.083, 7.775, 11.914], [8.625, 1.405, 6.169], [7.336, 6.733, 12.526], [2.862, 2.906, 7.209], [1.826, 6.92, 8.562], [10.411, 3.842, 6.12], [5.495, 8.583, 12.12], [6.499, 3.457, 7.443], [7.624, 4.631, 7.487], [4.256, 3.054, 6.288], [7.015, 5.874, 6.663], [8.949, 10.359, 5.747], [7.832, 9.41, 12.62], [7.37, 8.236, 5.621], [0.24, 0.419, 11.196], [3.783, 0.12, 7.316], [2.485, 4.274, 9.968], [3.461, 9.398, 6.285], [7.102, 8.226, 11.866], [7.291, 8.768, 8.827], [8.755, 1.414, 7.812], [8.916, 5.141, 14.284], [10.554, 4.755, 14.291], [7.655, 3.903, 10.297], [2.737, 4.207, 16.299], [4.92, 4.883, 11.684], [2.096, 7.242, 5.416], [6.136, 8.044, 7.937], [7.091, 1.838, 5.683], [4.514, 6.398, 11.217], [9.135, 4.276, 7.032], [0.604, 6.722, 5.903], [6.324, 7.329, 6.474], [3.176, 3.6, 8.668], [0.566, 4.33, 12.785], [0.063, 1.909, 11.932], [7.578, 2.314, 9.931], [7.843, 4.937, 9.05], [9.776, 2.42, 5.538], [7.398, 8.064, 10.267], [1.516, 8.404, 9.154], [1.421, 3.504, 6.702], [3.222, 7.095, 7.739], [9.007, 4.016, 11.21], [3.409, 7.758, 6.261], [8.639, 8.682, 7.868], [8.446, 6.676, 13.737], [4.869, 7.239, 5.752], [3.266, 8.839, 10.998], [10.0, 7.893, 5.638], [8.78, 8.806, 6.22], [1.592, 0.283, 10.246], [7.026, 10.352, 9.075], [6.248, 4.294, 10.976], [10.502, 3.49, 11.523], [5.028, 4.728, 13.256], [1.052, 3.595, 10.296], [5.224, 0.85, 7.092], [3.758, 9.966, 8.777], [10.62, 3.409, 15.187], [3.554, 4.067, 11.176], [0.204, 5.249, 5.283], [0.657, 6.54, 7.521], [2.518, 9.535, 9.762], [5.748, 2.313, 6.571], [9.44, 0.371, 10.188], [7.087, 5.225, 17.315], [7.115, 1.864, 22.003], [8.638, 1.867, 25.582], [6.314, 7.903, 19.268], [8.256, 1.812, 19.139], [6.128, 3.61, 21.428], [6.223, 7.116, 21.151], [4.106, 7.271, 20.856], [4.456, 7.361, 16.529], [3.389, 5.372, 25.575], [8.131, 8.951, 19.55], [11.08, 1.87, 25.524], [3.247, 5.61, 18.356], [8.64, 5.366, 25.577], [3.382, 8.871, 25.579], [11.034, 7.123, 23.568], [9.785, 7.119, 25.154], [8.282, 7.034, 20.514], [7.198, 8.867, 24.054], [1.635, 0.124, 19.805], [9.786, 0.116, 25.156], [1.572, 7.158, 19.934], [8.311, 3.614, 23.765], [7.018, 0.239, 19.859], [9.644, 9.216, 20.948], [4.532, 0.118, 25.154], [5.784, 0.117, 23.57], [8.313, 0.115, 23.768], [2.972, 5.615, 20.299], [5.785, 7.116, 23.568], [4.532, 7.12, 25.151], [4.535, 3.619, 25.156], [10.893, 0.185, 21.418], [5.257, 2.829, 15.944], [1.801, 1.766, 21.93], [1.949, 5.372, 24.048], [2.057, 6.005, 16.756], [7.164, 3.49, 19.744], [7.198, 5.366, 24.053], [8.312, 7.118, 23.766], [5.784, 3.618, 23.571], [11.036, 0.118, 23.569], [1.681, 9.014, 21.92], [11.081, 5.371, 25.522], [2.831, 8.751, 20.243], [8.851, 7.863, 18.022], [4.721, 2.094, 21.227], [3.062, 7.122, 23.76], [3.064, 0.122, 23.763], [4.14, -0.264, 20.662], [7.198, 1.864, 24.054], [5.457, 0.817, 16.646], [1.946, 8.872, 24.049], [9.261, 3.16, 17.96], [5.889, 0.305, 21.472], [11.076, 8.872, 25.524], [1.949, 1.87, 24.051], [3.387, 1.871, 25.58], [6.967, 1.844, 17.564], [6.91, 5.382, 21.986], [9.981, 4.894, 20.613], [2.069, 3.416, 19.916], [5.823, 8.867, 25.522], [9.786, 3.616, 25.152], [5.829, 1.867, 25.528], [5.831, 5.371, 25.528], [8.634, 8.868, 25.587], [3.063, 3.62, 23.765], [4.77, 4.722, 20.414], [11.109, 3.514, 21.397], [11.035, 3.616, 23.566], [3.173, 1.552, 20.123], [6.668, 7.471, 16.978], [4.014, 1.758, 18.326], [0.484, 9.99, 12.483], [4.169, -0.215, 13.585], [6.664, 9.706, 16.714], [1.005, 1.02, 16.553], [7.83, 7.492, 14.995], [0.388, 1.122, 14.413], [2.672, 1.391, 13.798], [1.067, 5.905, 14.815], [1.064, 2.973, 17.568], [7.922, 9.904, 14.749], [10.861, 9.522, 17.438], [3.619, 3.395, 14.383], [9.221, 0.089, 18.62], [7.946, 3.212, 15.811], [2.998, 8.92, 18.236], [10.401, 7.058, 21.415], [5.883, 0.65, 14.652], [9.907, 1.914, 20.755], [8.903, 5.453, 18.726], [3.881, 9.988, 15.998], [5.138, 4.011, 18.003], [10.932, 5.459, 17.598], [6.766, 8.913, 21.862], [10.238, 9.528, 15.152], [0.967, 8.148, 13.877], [8.727, 1.44, 14.745], [2.009, 8.033, 16.09], [1.773, 5.24, 21.934]]}, "run_times": ["melt and quench of 2 cells with the learned potential PET-MAD, 64 runs (174 atoms): 2,532 to 4,941 s each on 4 vCPUs (AMD EPYC, Intel Xeon).", "r²SCAN relaxation in VASP, 127 runs (174 atoms): 2,236 to 8,205 s each on 16 vCPUs (AMD EPYC, Intel Xeon).", "HSE06 single point in VASP, 4 runs (174 atoms): 1,864 to 2,504 s each on 16 vCPUs (AMD EPYC, Intel Xeon)."]}